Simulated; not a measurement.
{"title": "SiHCl(g) → SiHCl*, at two neighbouring atoms of a step's edge (bare Si and bare Si) on otherwise H-covered 4H-SiC(000-1) with bilayer steps", "sort": "addition to dangling bonds", "process": "epitaxy on 4H-SiC from the vapour, or its doping, pretreatment or contamination", "equation": "SiHCl(g) → SiHCl*", "surface": "H-covered 4H-SiC(000-1) with bilayer steps: the face that ends in C, with a strip of the top bilayer, four zigzag chains wide, that runs along ⟨11-20⟩ and repeats every eight. The slab is two atomic layers thinner between the strips. The site is at the edge that ends in atoms with one dangling bond each. At the other edge, a top atom of Si is bonded to the lower terrace, and one of C bears two H. The terraces are far narrower than an off-axis wafer's, and only one of the polytype's two sorts of bilayer is on top. Each dangling bond bears H, except at the reacting site. The site is two neighbouring atoms of a step's edge (Si and Si), which are bare. What it costs to uncover a site isn't counted. In the equation, * marks a group on the surface.", "molecules": ["chlorosilylene"], "series": [{"series": "addition to dangling bonds, as the face changes (reaction: SiHCl(g) → SiHCl*; crystal: 4H-SiC; cover of the other sites: H)", "what_changes": "the face", "here": "(000-1) with bilayer steps, at two neighbouring atoms of a step's edge (bare Si and bare Si)"}, {"series": "addition to dangling bonds, as the reaction changes (crystal: 4H-SiC; face: (000-1) with bilayer steps; cover of the other sites: H; at two neighbouring atoms of a step's edge (bare Si and bare Si))", "what_changes": "the reaction", "here": "SiHCl(g) → SiHCl*"}, {"series": "addition to dangling bonds, as the site changes (reaction: SiHCl(g) → SiHCl*; crystal: 4H-SiC; face: (000-1) with bilayer steps; cover of the other sites: H)", "what_changes": "the site", "here": "at two neighbouring atoms of a step's edge (bare Si and bare Si)"}], "method": {"slab": "The slab has 6 atomic layers, and was built at the bulk's r²SCAN+rVV10 lattice constants. Its lowest two layers are held, as is the underside's ending of H. The top's reconstruction and cover were chosen, and weren't tested against others. For this record DFT relaxed all but the 96 held atoms of the slab's 230 (Si₈₀C₈₀H₇₀), in a periodic cell of 12.30 by 21.30 Å at 90° (2.62 nm²) that is 25 Å high.", "dft": "Plane-wave PAW DFT in our DFT code, with a cutoff of 510 eV (around which the plane waves fade out), the single k-point (0.25, 0.25), Gaussian smearing of 0.02 eV and a dipole correction. Each gas is one molecule in a box, at the same cutoff. Structures were converged on r²SCAN+rVV10's own forces, to 0.03 eV/Å unless a doubt says otherwise, by our optimiser, in which a learned potential only chooses the next point. Each energy is then a single point with a search for lower electronic states, magnetic ones included. The values in HSE06-D3(BJ), rev-vdW-DF2, RPBE and ωB97M-V are such single points on r²SCAN+rVV10's structures, and not those methods' own minima or saddles. RPBE has no dispersion term, so can put a state that dispersion binds, as it does a large adsorbed molecule, far too high.", "search": "Paths were searched with the potential PET-MAD (PET-MAD-S 1.6, learned from r²SCAN without spin), with D3(BJ) added. From 1 choice of reacting atoms it relaxed 96 poses with the bonds half made, tried to climb from 5 of them to saddles, and drove the bonds from 10 other starts, and found 11 paths, repeats included. 2 of the lowest paths were then tried in DFT. The record gives one that runs downhill from the gas if there is one, and otherwise the lowest, preferring those without side reactions. A lower path, or another reaction altogether, may exist. Any barrier between the gas and the path's start wasn't searched for in DFT.", "zero_point_terms": "They are harmonic, from the vibrations of 13 atoms at and around the reacting bonds, with all the others held. Each is for r²SCAN+rVV10's own states, and needn't suit a method whose value is between others.", "warnings": "The optimiser's points go through the program's interface for dynamics, which can warn of a trajectory's energy whenever the search jumps to an unrelated structure. A real change of electronic state at a given structure shows against its single point, and is then listed as a doubt."}, "known_errors": ["This sort of step missed our check against measurements. Against the measured activation energy of acetylene's sticking on Si(001), with zero-point terms added and the lowest of our mechanisms, r²SCAN+rVV10 was 0.50 eV too low (311% of its size). On the same structures the error was 0.48 eV (302%) in HSE06-D3(BJ), 0.41 eV (255%) in rev-vdW-DF2, 0.01 eV (6%) in RPBE. An apparent activation energy of sticking is only a rough measure of the saddle's energy from the gas.", "In 94 random steps of this kind, a second search with two to four times the tries found a path more than 0.1 eV lower, or one with no barrier, in 6, where barriers averaged 1.0 eV. Six slower ones hadn't ended, and neither search can find a mechanism that wasn't among its routes.", "On our structures, mostly of non-metals, VASP's single points repeated 133 of r²SCAN+rVV10's barriers to 0.008 eV on average (1% of their mean size), and 159 reaction energies to 0.012 eV (1%). A finer k-mesh moved such values by under 0.01 eV on average (under 1%), and by 0.17 eV at most.", "Energies are electronic ones, extrapolated to no smearing, with no zero-point, thermal or entropy terms and no spin–orbit coupling. They hold for this slab and coverage, and the slab's size wasn't varied for this case."], "doubts": ["Some of these results are doubtful; see the notes after them."], "reacting_bonds": {"site_and_mechanism": "the Si atom bridges the two sites", "bonds_to_form": ["Si231–Si19", "Si231–Si18"]}, "outcome": "No saddle was found, and the barrier is unknown. At the path's start the gas is chemically bound, but not by all of the named bonds. The atoms were dragged into the product's bonding, and fell out of it when they were let go.", "values": [{"quantity": "barrier", "definition": "No saddle was found, in r²SCAN+rVV10. The other methods didn't test that.", "eV": null}, {"quantity": "adsorption energy, with a bond of the step's already formed", "definition": "The energy of the path's start less that of the reactants apart. In that state Si18–Si231 formed already, so the step has begun. Only places near the reacting sites were searched.", "eV": {"r²SCAN+rVV10": -3.34, "HSE06-D3(BJ)": -3.72, "rev-vdW-DF2": -3.27, "RPBE": -2.42, "ωB97M-V": -3.67}, "agreement": "The slab's 4 methods with dispersion agree on the sign, and span 0.45 eV, or 13% of r²SCAN+rVV10's value. RPBE, without dispersion, has the same sign as r²SCAN+rVV10.", "zero_point_term_to_add_eV": {"r²SCAN+rVV10": 0.1}}], "notes": ["RPBE's values are less sure, since the program warned of the surface before the step (changed order)."], "states": {"about": "All of these are r²SCAN+rVV10's, unless a key names another method. An atom's number is its place in the cell, and a bonded neighbour is any atom within about 1.3 times the sum of the covalent radii, which at a saddle can be a mere contact. Energies count from the surface before the step, with any arriving gas far away. Stiff vibrations are the harmonic ones above 1300 cm⁻¹, of the atoms around the reacting bonds alone. Atoms' moments are Hirshfeld's. A slab's gap and edges are those of the whole thin slab at its k-points, surface states and underside included, so they aren't the material's own. Those points omit Γ, so they can overstate even the slab's gap, and serve only to compare states. Where a molecule has no bound empty level, its LUMO is a state of its box. The dipole is the whole cell's, and is positive where its positive end is on top.", "in_order": [{"state": "the surface before the step", "is": "a minimum", "stiff_vibrations_per_cm": [3013, 3014, 3021], "bonded_neighbours_Å": {"Si18": "C1 1.87, C2 1.87, C46 1.88", "Si19": "C3 1.87, C2 1.87, C47 1.88"}, "bader_charges_e": {"Si18": 2.15, "Si19": 2.15}, "moments_muB": {"cell": 2.0, "Si19": 0.6, "Si18": 0.6, "C2": 0.11}, "gap_eV": {"r²SCAN+rVV10": 1.71, "HSE06-D3(BJ)": 2.13}, "band_edges_from_the_vacuum_eV": {"r²SCAN+rVV10": {"highest_filled": -3.64, "lowest_empty": -1.94}, "HSE06-D3(BJ)": {"highest_filled": -3.94, "lowest_empty": -1.81}}, "dipole_e_Å": 2.48}, {"state": "the arriving gas", "is": "a molecule of SiHCl", "stiff_vibrations_per_cm": [2000], "bonded_neighbours_Å": {"Si231": "H233 1.53, Cl232 2.08"}, "bader_charges_e": {"Si231": 1.45}, "homo_lumo_gap_eV": {"r²SCAN+rVV10": 2.43, "HSE06-D3(BJ)": 3.25}}, {"state": "the path's start", "is": "a minimum", "energy_eV": -3.34, "lengths_Å": {"Si231–Si19": 3.69, "Si231–Si18": 2.41}, "stiff_vibrations_per_cm": [2043, 3001, 3005, 3021], "bonded_neighbours_Å": {"Si18": "C1 1.88, C2 1.89, C46 1.92, Si231 2.41", "Si19": "C2 1.83, C3 1.84, C47 1.86, Cl232 2.22", "Si231": "H233 1.52, Si18 2.41, Cl232 2.49"}, "bader_charges_e": {"Si18": 2.03, "Si19": 2.88, "Si231": 0.8, "sum over the atoms from the gas": -0.66}, "gap_eV": {"r²SCAN+rVV10": 2.7, "HSE06-D3(BJ)": 3.35}, "dipole_e_Å": 2.12, "other_bonds_since_the_reactants": "Si19–Cl232 formed"}, {"state": "the path's end", "is": "no minimum, but the point to which the atoms were dragged", "energy_eV": -2.08, "lengths_Å": {"Si231–Si19": 2.87, "Si231–Si18": 2.31}, "other_bonds_since_the_reactants": "Si19–Cl232 formed"}]}, "structures": {"about": "Positions in Å of the reacting groups and the atoms that hold them, with the vacuum along +z. The slab is periodic in its plane, so two bonded atoms may be printed a cell apart. The minima and saddles are r²SCAN+rVV10's.", "the path's start": "C1 1.54 9.74 13.13; C2 4.61 9.81 13.12; C3 7.69 9.73 13.13; Si18 3.09 8.83 12.57; Si19 6.13 8.98 12.51; C46 3.08 8.86 10.65; C47 6.15 8.86 10.66; Si231 3.44 7.00 14.10; Cl232 5.88 7.07 13.61; H233 3.33 5.78 13.20"}, "notes_on_the_results": {"doubts": ["The total spin changes between the reactants apart and the path's start. The crossing between the spin states wasn't calculated, and may lie higher or slow the step.", "The single point of the surface before the step has a force of 0.11 eV/Å, where the run that made its structure had 0.02.", "The program warned of the electronic state or energy of the surface before the step (changed order)."]}, "run_times": ["relaxations with the learned potential PET-MAD and D3(BJ) (230 atoms): 50 s on 8 vCPUs (Intel Xeon).", "r²SCAN+rVV10 relaxation in our DFT code, with the learned potential PET-MAD choosing the steps, 5 runs (230 atoms): 115 to 458 s each on 16 vCPUs (AMD EPYC).", "r²SCAN+rVV10 single point in our DFT code, with a search for lower electronic states, 7 runs (230 to 233 atoms): 311 to 491 s each on 16 vCPUs (AMD EPYC).", "search for the step's paths with the learned potential PET-MAD and D3(BJ) (233 atoms): 1,519 s on 16 vCPUs (AMD EPYC).", "r²SCAN+rVV10 relaxation of a molecule in our DFT code, with the learned potential PET-MAD choosing the steps (3 atoms): 22 s on 8 vCPUs (Intel Xeon).", "r²SCAN+rVV10 single point of a molecule in our DFT code, with a search for lower electronic states (3 atoms): 26 s on 8 vCPUs (AMD EPYC).", "r²SCAN+rVV10 search for saddles and their ends in our DFT code, with the learned potential PET-MAD choosing the steps (233 atoms): 17,749 s on 16 vCPUs (AMD EPYC).", "rev-vdW-DF2 single point of a molecule in our DFT code, with a search for lower electronic states (3 atoms): 26 s on 8 vCPUs (AMD EPYC).", "RPBE single point of a molecule in our DFT code, with a search for lower electronic states (3 atoms): 14 s on 8 vCPUs (AMD EPYC).", "HSE06-D3(BJ) single point of a molecule in our DFT code, with a search for lower electronic states (3 atoms): 21 s on 8 vCPUs (AMD EPYC).", "ωB97M-V single point of a molecule in our DFT code, with a search for lower electronic states (3 atoms): 48 s on 8 vCPUs (AMD EPYC).", "rev-vdW-DF2 single point in our DFT code, with a search for lower electronic states, 2 runs (230 to 233 atoms): 138 to 320 s each on 16 vCPUs (AMD EPYC).", "RPBE single point in our DFT code, with a search for lower electronic states, 2 runs (230 to 233 atoms): 120 to 215 s each on 16 vCPUs (AMD EPYC).", "HSE06-D3(BJ) single point in our DFT code, with a search for lower electronic states, 2 runs (230 to 233 atoms): 26 to 30 s each on one H200.", "ωB97M-V single point in our DFT code, with a search for lower electronic states, 2 runs (230 to 233 atoms): 92 to 106 s each on one H200.", "r²SCAN+rVV10 force constants by finite differences in our DFT code (3 atoms): 46 s on 8 vCPUs (AMD EPYC).", "r²SCAN+rVV10 force constants by finite differences in our DFT code, 2 runs (230 to 233 atoms): 1,694 to 3,853 s each on 16 vCPUs (AMD EPYC)."]}